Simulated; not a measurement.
{"formula": "MgSb2O4", "space_group": "P4_2/mbc", "property": "point defect", "of": {"defect": "Te on Sb's site"}, "method": {"name": "HSE06 supercell at one k-point, with the atoms held where r²SCAN left them after a search in PBEsol, and corrected for its size", "program": "VASP 6.6.1, with our DFT code for the band gap and the permittivities, and pydefect 0.10.1 for the correction", "known_error": "Twenty donors' levels were 0.13 eV from measured ones on average, but the eight deeper than 0.1 eV were 0.3 off and the worst 1.2."}, "notes": ["Charges from +1 to −3 were calculated, in a supercell of 56 atoms whose images lie 10.4 Å apart. There, at one mean-value k-point, away from Γ, VASP relaxed 16 defect structures with PBEsol, and then, with r²SCAN, the best at each charge that the defect held. A relaxation stops, often at its first step in the second functional, once it is predicted to gain under 4 meV more in the first or 8 meV in the second, and that gain is counted. One that runs out of steps may have up to 50 meV left. The size correction (after Kumagai and Oba) uses a static permittivity of 8.3 to 10.5 by axis.", "Only the nearest neighbours are listed, so longer bonds may be left out.", "The remaining notes are on the crystal's structure and ground state.", "The gap in r²SCAN is typically 20 to 30% too narrow, by our tests."], "caution": "Some of these results are doubtful; see the notes after them.", "values": {"host_band_gap_eV": 3.42, "stable_charges": [1, 0, -1, -3], "transition_levels": [{"charges": "+1/0", "above_valence_band_eV": 2.69, "below_conduction_band_eV": 0.73}, {"charges": "0/-1", "above_valence_band_eV": 2.74, "below_conduction_band_eV": 0.69}, {"charges": "-1/-3", "above_valence_band_eV": 3.34, "below_conduction_band_eV": 0.08}]}, "structure": {"cell": {"a": 8.506, "c": 5.957}, "sites": [["Mg", "4d", 0, 0.5, 0.25], ["Sb", "8h", 0.1651, 0.1751, 0], ["O", "8g", 0.1773, 0.6773, 0.25], ["O", "8h", 0.1341, 0.4002, 0]], "relaxed_in": "r²SCAN", "starting_structure": "a calculated one from the Materials Project"}, "ground_state": {"method": "r²SCAN", "program": "our DFT code", "energy_above_hull_meV_per_atom": 0, "magnetic_order": "none"}, "notes_on_the_results": {"notes": ["VASP then ran HSE06 on five of the defect's structures and on the perfect cell, with the atoms held. Those are the states that were stable in r²SCAN or might become so, and the hybrid hasn't tested any other charge. The valence-band top is the perfect cell's highest level, moved by r²SCAN's step from its k-point to the true top, and the gap of 3.4 eV is HSE06's by our DFT code. These values leave out spin–orbit coupling, which narrows the ground state's gap by 0.02 eV.", "As the Fermi level rises through the gap, the defect's charge goes from +1 to 0, then −1, then −3. (+1/0) lies 2.69 eV above the valence-band top and 0.73 eV below the conduction-band bottom. (0/−1) lies 2.74 eV above the valence-band top and 0.69 eV below the conduction-band bottom. (−1/−3) lies 3.34 eV above the valence-band top and 0.08 eV below the conduction-band bottom. It takes more than one electron at once (negative U), and there the charge −2 lies 0.23 eV higher.", "Counting from the valence-band top, the study from r²SCAN's energies, in the same gap, has (+1/0) at 2.54 eV; (0/−1) at 2.74 eV; (−1/−3) at 3.28 eV.", "At a charge of +1, it has 3 O at 1.86 to 1.91 Å, where Sb had 3 O at 1.93 to 2.00 Å. At a charge of 0, with one unpaired electron and 51% of the atoms' spin on one Te, it has 3 O at 1.90 to 2.05 Å, where Sb had 3 O at 1.93 to 2.00 Å. At a charge of −1, it has 2 O at 1.92 to 2.01 Å, where Sb had 3 O at 1.93 to 2.00 Å (of which 1 O is now 2.75 Å away), and lies 0.4 Å off the site. At a charge of −3, it has 1 O at 2.19 Å, where Sb had 3 O at 1.93 to 2.00 Å (of which 2 O are now 3.04 to 3.59 Å away), and lies 1.4 Å off the site.", "That near the conduction-band bottom, and at so high a charge, (−1/−3) may not lie in the gap at all, given the error of the correction for the cell's size.", "The charge 0 is stable by only 0.03 eV, which is within this method's error, so it may not be stable at all. HSE06 often makes so wide a gap too narrow, by a few tenths of an eV or, in the widest, by over 2 eV, so levels may lie further from one edge or both than is given, and one just inside the true gap may be missed."]}, "run_times": {"this_property": ["Our DFT code, r²SCAN single point (28 atoms, 24 k-points): 15 s on 4 vCPUs (Intel Xeon Platinum 8175M).", "Our DFT code, HSE06 single point (28 atoms, 36 k-points): 1.9 min on 16 vCPUs (AMD EPYC).", "Our DFT code, r²SCAN single point with band energies (28 atoms, 54 k-points, bands at 4 k-points): 14 s on 4 vCPUs (Intel Xeon 6975P-C).", "Our DFT code, r²SCAN DFPT Γ-point phonons, permittivity and Born charges with their ground state (28 atoms, 54 k-points, further k-points of its own for the field's response): 5.7 min on 4 vCPUs (AMD EPYC 9R45).", "pydefect, finite-size charge corrections, 21 runs: 2 to 3 s each on 4 vCPUs, summing to 49 s.", "Its runs, timed or not, include those on the perfect crystal, and the semilocal search for the defect's structures."]}}